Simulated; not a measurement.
{"material": "amorphous Zr₆₈Nb₂₂B₁₀", "nominal_atomic_percent": {"B": 10.0, "Nb": 22.0, "Zr": 68.0}, "how_its_cells_were_made": "The learned potential PET-MAD-S 1.6 cooled 6 melts of about 100 atoms (starting temperature 3800 to 4500 K) at 100 to 120 K/ps, with its pressure corrected to DFT's, to 45% of their starting temperature, and then to 300 K in a few ps. VASP, in r²SCAN at one k-point, without spin, then relaxed each glass's atoms and volume at 0 K. So fast a quench leaves more disorder than a real glass has, and the composition may really crystallise or unmix.", "cell": "Number 6 of 6. One cell's values scatter about the glass's.", "atoms_in_the_cell": {"B": 10, "Nb": 22, "Zr": 68}, "structure": {"method": "A learned potential's quench, relaxed in r²SCAN by VASP.", "cubic_cell_side_angstrom": 12.719, "positions_angstrom": {"B": [[12.2, 1.66, 3.57], [4.73, 8.2, 2.9], [10.43, 10.04, 4.44], [4.2, 4.84, 10.88], [11.57, 7.24, 8.31], [3.71, 3.6, 2.45], [3.16, 7.8, 2.3], [8.7, 3.34, 3.8], [8.55, 10.38, 7.44], [6.95, 9.62, 7.46]], "Nb": [[5.8, 7.75, 8.69], [8.14, 9.76, 5.2], [9.88, 1.15, 2.99], [4.95, 6.9, 11.49], [3.19, 4.16, 0.14], [7.83, 7.56, 6.51], [11.56, 12.15, 4.43], [1.04, 12.34, 3.18], [5.13, 10.33, 8.82], [11.77, 2.9, 11.07], [11.11, 10.86, 11.68], [4.64, 2.13, 0.88], [5.04, 0.3, 8.92], [6.73, 7.44, 0.96], [0.03, 0.11, 10.38], [7.65, 11.86, 9.6], [9.4, 2.86, 0.04], [10.54, 7.94, 10.27], [7.57, 2.12, 1.79], [2.97, 12.52, 1.51], [2.17, 1.27, 8.62], [5.93, 11.84, 4.32]], "Zr": [[5.28, 9.21, 5.71], [10.92, 3.62, 2.45], [3.56, 10.4, 3.55], [6.04, 3.79, 3.63], [12.59, 5.96, 10.04], [4.39, 2.55, 10.34], [9.12, 8.97, 0.11], [1.25, 1.58, 5.53], [11.98, 2.13, 8.23], [7.68, 4.31, 6.24], [6.37, 9.8, 11.7], [9.91, 1.01, 10.42], [11.99, 7.7, 4.46], [11.26, 4.98, 7.37], [1.89, 3.98, 7.42], [7.67, 6.68, 11.05], [2.92, 7.39, 4.64], [8.98, 6.31, 8.41], [6.08, 4.75, 9.15], [6.57, 11.97, 6.85], [10.5, 2.47, 5.49], [7.05, 1.52, 11.35], [1.88, 1.46, 12.06], [8.75, 11.48, 3.11], [4.38, 12.16, 11.61], [3.16, 6.34, 9.22], [8.31, 9.15, 9.44], [4.11, 1.32, 3.78], [9.27, 8.11, 3.07], [6.56, 6.84, 4.12], [4.86, 6.04, 6.59], [8.77, 12.23, 0.1], [0.2, 9.21, 9.31], [9.08, 3.91, 10.05], [0.08, 4.42, 4.83], [6.38, 4.28, 12.36], [2.87, 9.02, 7.44], [0.17, 4.43, 0.2], [7.82, 1.84, 8.13], [10.51, 11.25, 8.97], [10.68, 9.04, 6.87], [7.51, 1.49, 4.87], [4.07, 9.36, 0.74], [1.13, 10.99, 12.57], [0.82, 9.98, 5.27], [3.09, 9.02, 10.65], [11.62, 6.59, 2.02], [9.57, 12.31, 6.32], [5.97, 12.33, 1.47], [0.82, 6.84, 6.9], [11.33, 10.41, 1.96], [1.55, 2.48, 2.41], [8.22, 5.17, 2.06], [1.71, 5.64, 2.52], [1.19, 9.03, 2.33], [0.12, 12.0, 7.32], [9.75, 5.55, 4.71], [4.8, 2.35, 6.78], [3.4, 11.99, 6.39], [1.73, 3.75, 10.3], [6.63, 9.64, 2.46], [4.61, 5.88, 1.96], [2.25, 6.83, 12.53], [11.87, 0.77, 0.82], [2.31, 11.42, 9.42], [10.09, 5.82, 12.39], [3.18, 4.15, 4.69], [12.25, 8.28, 12.34]]}}, "density": {"method": "The volume that VASP's r²SCAN gave after the learned potential's quench.", "known_error": "Against 31 measured amorphous metals it was 3% high on average, and its root-mean-square error in a change was 9%.", "g_per_cm3": 6.74}, "resistivity": {"method": "Calculated by the Kubo–Greenwood formula, in r²SCAN without spin, by our plane-wave PAW DFT code, at 500 eV on a shifted 3×3×3 mesh. The formula's delta function is broadened to a half-width of 0.1 eV at 1/e of its height. The conductivity is averaged over the axes. The structure is VASP's relaxed one, with no thermal motion, so the temperature enters only by the Fermi function. Spin–orbit coupling, localisation beyond the cell, and a real sample's impurities, voids and surfaces are left out.", "known_error": "It narrowly missed our bar on 93 measured amorphous metals with under 40% of Mn, Fe and Co. It was about 10% low on average, and the root-mean-square error of the logarithm was 26% (32% among films), against 53% for one constant. By a split made afterwards, the 71 that are based on transition metals give 21% against 28%, with 83% of clearly different pairs in the right order, where our bar is 85%. All ten that measure over 300 µΩ cm came out at 0.4 to 0.7 of that. Only one of the 93 held nitrogen, and none was a boride or phosphide of an early transition metal.", "at_300_k_microohm_cm": 151.0, "at_other_broadenings_microohm_cm": {"0.05 eV": 154.0, "0.2 eV": 148.0, "0.4 eV": 142.0}, "notes_on_the_results": {"cautions": ["Among the checked alloys that were calculated at 100 to 200 µΩ cm, one constant did as well as this method (22%), so a small difference from another such alloy may not be real."]}}, "density_of_states": {"method": "Our sums over the same levels, in r²SCAN without spin, by our plane-wave PAW DFT code, each broadened by exp(−x²/s²) with s = 0.15 eV, and counting both spins.", "known_error": "It wasn't checked against measurements. A measured Sommerfeld coefficient is larger than the bare one, by the electrons' coupling to vibrations and spins.", "at_the_fermi_level_per_ev_and_atom": 1.0}, "run_times": ["r²SCAN ground state and Kubo–Greenwood sums in our DFT code (100 atoms): 356 s on 16 vCPUs (AMD EPYC)."]}